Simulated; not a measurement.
{"formula": "LaCoZr2N4", "space_group": "Cmcm", "property": "band gap", "method": {"name": "HSE06, without phonons or spin–orbit coupling", "program": "dft", "known_error": "In our tests HSE06 left no gap in two magnets that are measured to have one of about 1 eV or more."}, "notes": ["The calculation keeps the crystal's symmetry, so it could miss a gap that needs orbitals or charges to order, or atoms to pair.", "The remaining notes are on the crystal's structure and ground state.", "r²SCAN can give a metal moments that are too large, or that the real one lacks, and can choose the wrong order."], "caution": "The crystal's structure or ground state is in some doubt; see the notes after the results.", "values": {"band_gap_eV": 0.0}, "structure": {"cell": {"a": 3.31, "b": 11.122, "c": 11.135}, "sites": [["La", "4c", 0, 0.0996, 0.25], ["Co", "4c", 0, 0.8376, 0.25], ["Zr", "8f", 0, 0.3667, 0.0528], ["N", "4a", 0, 0, 0], ["N", "4c", 0, 0.4346, 0.25], ["N", "8f", 0, 0.2653, 0.6109]], "relaxed_in": "r²SCAN", "starting_structure": "a calculated one from the Alexandria database"}, "ground_state": {"method": "r²SCAN", "program": "dft", "energy_above_hull_meV_per_atom": 0, "band_gap_eV": 0.0, "magnetic_order": "antiferromagnetic"}, "notes_on_the_results": {"notes": ["The valence and conduction bands overlap, by at least 0.44 eV.", "The remaining notes are on the crystal's structure and ground state.", "A non-collinear magnetic order, of which none was calculated, is likely to be lower.", "In its magnetic order, a distortion shifts atoms by up to 0.02 Å, which is averaged out in the structure that is given.", "The ground state's bands, in r²SCAN, touch or overlap only slightly, and that functional can close a real gap."]}, "run_times": {"this_property": ["HSE06 single point with band energies, 2 runs (64 atoms, 6 k-points, bands at 10 k-points, spin-polarised): 2.6 to 2.7 min each on 32 vCPUs (AMD EPYC).", "PBEsol+U single point, 2 runs (64 atoms, 4 k-points, spin-polarised): 25 to 31 s each on 4 vCPUs (AMD EPYC).", "PBEsol+U search for the lowest filling of the orbitals (64 atoms, 4 k-points, spin-polarised, light settings): 4.7 min on 16 vCPUs (AMD EPYC).", "Together these used 4.2 vCPU-hours."]}}